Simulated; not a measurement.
{"formula": "Co2Si3", "space_group": "P-4c2", "property": "surface energy and work function", "of": {"face": "(0 0 1)", "terminations": ["Co, with 2 Si at 0.79 Å beneath it as cut", "2 Si, with Co at 0.30 Å beneath it as cut"]}, "method": {"name": "r²SCAN on a slab", "program": "dft"}, "notes": ["Those differ slightly, which adds to the error of any difference between the runs, and can by itself fail a check.", "The cut breaks 28.0 Co–Si (2.29 to 2.46 Å) bonds per nm², for the two new faces together.", "The slab's two sides differ, so its energy and stress are their means, and any pair of numbers is in the order of the terminations.", "The slab is bare and stoichiometric. A learned potential (PET-OMat) chose its cut and starting positions, from which r²SCAN relaxed it, with its middle held.", "The remaining notes are on the crystal's structure and ground state.", "A real form can lie above another if it is made at high pressure or temperature. DFT can also misrank two forms, as r²SCAN puts rutile above anatase, and hcp Co above bcc.", "r²SCAN puts the magnetic metals Cr, Fe and Co too low in energy beside many of their compounds, so one that has been made can seem unstable, most of all where that element is among its competing phases."], "caution": "Some of these results are doubtful; see the notes after them.", "values": {"mean_surface_energy_J_per_m2": null, "work_function_eV": null}, "structure": {"cell": {"a": 5.349, "c": 8.336}, "sites": [["Co", "2a", 0, 0, 0.25], ["Co", "2d", 0.5, 0.5, 0], ["Co", "4i", 0, 0.5, 0.1304], ["Si", "4e", 0.3276, 0.3276, 0.25], ["Si", "8j", 0.152, 0.3007, 0.9057]], "relaxed_in": "r²SCAN", "starting_structure": "a calculated one from the Materials Project", "slab": {"atoms": 40, "thickness_A": 16.7, "surface_cell": {"a": 5.35, "b": 5.35, "gamma": 90.0}}}, "ground_state": {"method": "r²SCAN", "program": "dft", "energy_above_hull_meV_per_atom": 264, "magnetic_order": "ferromagnetic"}, "notes_on_the_results": {"notes": ["More than 3.5 Å below the face, neighbouring atoms move 0.7 Å against each other as the slab relaxes, so it may no longer be a piece of this crystal. So its figures are unreliable, and none is given as a value.", "The remaining notes are on the crystal's structure and ground state.", "Another structure of this formula, one from OQMD in space group P-3m1, lies 204 meV per atom below the crystal.", "DFT often gives a metal weak moments that the real one lacks, so this one's may not be real."], "on_the_method": {"known_error": "None applies, since it gives no value."}}, "run_times": {"this_property": ["The learned potential PET-OMat, first guess at the structure, which DFT may not use (20 atoms): 11 s on 4 vCPUs (AMD EPYC).", "The learned potential PET-OMat, screening and relaxations of candidate slabs, 5 runs: from 2.6 min (at most 96 atoms, 1 face) to 8.7 min (at most 96 atoms, 7 faces) on 16 vCPUs (AMD EPYC), summing to 28 min.", "r²SCAN relaxation in a fixed cell, 4 runs (spin-polarised, cell with vacuum): from 3.8 min (80 atoms, 25 k-points, 9 steps) to 7.4 min (40 atoms, 49 k-points, 18 steps) on 16 vCPUs (AMD EPYC), summing to 22 min.", "r²SCAN single point, 2 runs (spin-polarised, cell with vacuum): 25 min (40 atoms, 121 k-points) and 69 min (80 atoms, 44 k-points) on 16 vCPUs (AMD EPYC).", "r²SCAN single point, 6 runs (spin-polarised): from 55 s (20 atoms, 968 k-points) to 9.4 min (80 atoms, 44 k-points, cell with vacuum) on 16 vCPUs (AMD EPYC), summing to 18 min.", "r²SCAN single point (80 atoms, 64 k-points, spin-polarised, cell with vacuum): 2.7 min on 32 vCPUs (AMD EPYC).", "r²SCAN relaxation in a fixed cell, 2 runs (spin-polarised, cell with vacuum): 35 min (40 atoms, 35 k-points, 8 steps) and 1.8 h (80 atoms, 21 k-points, 9 steps) on 16 vCPUs (AMD EPYC).", "r²SCAN relaxation in a fixed cell, with its SCF unconverged, 2 runs (80 atoms, 20 k-points, spin-polarised, cell with vacuum): 73 min to 1.8 h each on 16 vCPUs (AMD EPYC).", "r²SCAN relaxation in a fixed cell, out of memory (80 atoms, 20 k-points, spin-polarised, cell with vacuum): 22 s on 32 vCPUs (AMD EPYC).", "Together these used 131 vCPU-hours.", "These runs were for 6 cuts of its faces together."]}}